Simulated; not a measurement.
{"formula": "Pd5BiSe2", "space_group": "I4/mmm", "property": "plasma frequency and Fermi velocity", "method": {"name": "r²SCAN+rVV10", "program": "The DFT code and BoltzTraP2 26.3.1", "known_error": "In our tests on 28 metals, its plasma frequencies missed the measured ones by 13% in the median and were mostly too high, most of all in the magnets Fe and FeSn, at 1.7 and 2.6 times the measured."}, "notes": ["BoltzTraP2 interpolated the bands from 157 irreducible k-points. The sums over the Fermi surface are at 300 K, without spin–orbit coupling. The plasma frequency is Drude's, unscreened. All electrons are taken to have one mean free path λ, which isn't calculated. Correlations that make electrons heavier are left out."], "values": {"plasma_frequency_eV": 4.37, "rms_fermi_velocity_1e5_m_per_s": 5.42, "resistivity_times_mean_free_path_1e-16_ohm_m2": 14.2, "lowest_plasma_frequency_eV": 2.5, "highest_plasma_frequency_eV": 5.06, "resistivity_times_mean_free_path_along_best_axis_1e-16_ohm_m2": 10.6, "resistivity_times_mean_free_path_along_worst_axis_1e-16_ohm_m2": 44.3}, "structure": {"cell": {"a": 4.156, "c": 17.488}, "sites": [["Pd", "2a", 0, 0, 0], ["Pd", "8g", 0, 0.5, 0.1131], ["Bi", "2b", 0, 0, 0.5], ["Se", "4e", 0, 0, 0.1898]], "relaxed_in": "r²SCAN+rVV10", "starting_structure": "a calculated one from the Alexandria database"}, "ground_state": {"method": "r²SCAN+rVV10", "program": "dft", "energy_above_hull_meV_per_atom": 49, "magnetic_order": "none"}, "notes_on_the_results": {"notes": ["The plasma frequency is 5.06 eV in the ab plane and 2.50 along c, with a root mean square of 4.37. On their own k-mesh, these sums have 0.47 states per eV and atom at the Fermi level.", "The resistivity times λ is 10.6 × 10⁻¹⁶ Ω m² in the ab plane and 44.3 along c, with a harmonic mean of 14.2."]}, "run_times": {"this_property": ["r²SCAN+rVV10 single point with band energies (8 atoms, 400 k-points, bands at 60 k-points): 17 s on 4 vCPUs (AMD EPYC).", "r²SCAN+rVV10 single point with band energies, 2 runs (8 atoms, 400 k-points): 10 s (bands at 157 k-points) and 16 s (bands at 320 k-points) on 16 vCPUs (AMD EPYC).", "BoltzTraP2, band interpolation and Boltzmann transport, 2 runs (8 atoms): 5 s (5 bands, 60 irreducible k-points) and 5 s (6 bands, 157 irreducible k-points) on 4 vCPUs (AMD EPYC).", "Together these used 8.7 vCPU-minutes."]}}